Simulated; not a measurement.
{"formula": "Ta2Pt3Se8", "space_group": "Pbam", "property": "point defect", "of": {"defect": "interstitial H"}, "method": {"name": "DD-RSH-CAM supercell at one k-point, with the atoms held where r²SCAN left them after a search in PBEsol, and corrected for its size", "program": "VASP 6.6.1, with our DFT code for the band gap and the permittivities, our DFT code for the step to the valence-band top, and pydefect 0.10.1 for the correction", "known_error": "Hydrogen's levels were 0.13 eV from measured ones on average in eight semiconductors. Any check of this hybrid's levels against measurement, here or in the notes, used r²SCAN's step from the supercell's highest filled level to the valence-band top. None was repeated with the hybrid's own step, which is used here. That step is calculated in our DFT code, and is taken to be the same in VASP."}, "notes": ["Charges from +1 to −1 were calculated, in a supercell of 78 atoms whose images lie 10.8 Å apart. There, at one mean-value k-point, away from Γ, VASP relaxed eleven defect structures with PBEsol, and then, with r²SCAN, the best at each charge that the defect held. A relaxation stops, often at its first step in the second functional, once it is predicted to gain under 4 meV more in the first or 8 meV in the second, and that gain is counted. One that runs out of steps may have up to 50 meV left. The size correction (after Kumagai and Oba) uses a static permittivity of 11.7 to 18.6 by axis.", "Only its likeliest places were calculated, so a lower one may have been missed. Only the nearest neighbours are listed, so longer bonds may be left out."], "caution": "Some of these results are doubtful; see the notes after them.", "structure": {"cell": {"a": 11.07, "b": 15.297, "c": 3.587}, "sites": [["Pt", "2a", 0, 0, 0], ["Pt", "4g", 0.1441, 0.2778, 0], ["Ta", "4h", 0.2006, 0.8749, 0.5], ["Se", "4g", 0.0308, 0.8418, 0], ["Se", "4g", 0.2216, 0.9996, 0], ["Se", "4h", 0.0667, 0.3747, 0.5], ["Se", "4h", 0.2347, 0.7085, 0.5]], "relaxed_in": "r²SCAN", "starting_structure": "a calculated one from the Materials Project"}, "values": {"host_band_gap_eV": 1.19, "stable_charges": [1, 0], "transition_levels": [{"charges": "+1/0", "above_valence_band_eV": null, "below_conduction_band_eV": null}]}, "ground_state": {"method": "r²SCAN", "program": "our DFT code", "energy_above_hull_meV_per_atom": 0, "magnetic_order": "none"}, "notes_on_the_results": {"notes": ["VASP then ran DD-RSH-CAM on three of the defect's structures and on the perfect cell, with the atoms held. Those are the states that were stable in r²SCAN or might become so, and the hybrid hasn't tested any other charge. The valence-band top is the perfect cell's highest level, moved by DD-RSH-CAM's own step from its k-point to the true top, and the gap of 1.2 eV is DD-RSH-CAM's by our DFT code. These values leave out spin–orbit coupling, which narrows the ground state's gap by 0.05 eV. The step from the perfect cell's highest filled level to the valence-band top is 0.14 eV, by two DD-RSH-CAM runs in our DFT code on r²SCAN's structures: the perfect supercell at its one k-point, and the crystal's own cell on a k-mesh. Having only one k-point shifts that level, usually downwards through the exact exchange, and counting the step from it cancels that error. DD-RSH-CAM's share of exact exchange falls from 100% at short range to 9% at long range, which is the inverse of the crystal's electronic permittivity, and is half way between at 0.4 Å. Where a band edge is made of d levels whose shell isn't full, DD-RSH-CAM's gap can be far too wide: by 1 to 3 eV in the monoxides from MnO to NiO (Liu et al., 2020, J. Phys.: Condens. Matter 32, 015502). In our tests it is 0.7 eV too wide in TiO₂, whose shell is empty, and in LiCoO₂, whose cobalt has no moment, it is 6.5 eV where HSE06 gives 4.2.", "A carrier is widely spread in the hybrid. In so small a cell its exchange with itself and the size correction then make its level too deep, so that isn't settled.", "As the Fermi level rises through the gap, the defect's charge goes from +1 to 0. (+1/0) isn't settled, and came out 1.03 eV above the valence-band top and 0.16 eV below the conduction-band bottom. No negative state was found to be stable in the gap (though the crossing (0/−1) lies only 0.13 eV inside the conduction band).", "Counting from the valence-band top, the study from r²SCAN's energies, in HSE06's gap of 1.2 eV, has (+1/0) shallow, about 0.042 eV from the conduction-band bottom by a hydrogen-like model.", "At a charge of +1, it has 2 Pt at 1.75 Å. At a charge of 0, with one unpaired electron, it has 2 Pt at 1.76 Å.", "At a charge of 0 a carrier has a wide orbital, which in so small a cell gains up to 0.13 eV too much by exchange with itself, so it may be bound that much less.", "The remaining notes are on the crystal's structure and ground state.", "At its size, the gap in r²SCAN is typically 20 to 40% too narrow, by our tests, and can be under half the real one."]}, "run_times": {"this_property": ["Our DFT code, r²SCAN DFPT permittivity and Born charges with their ground state (26 atoms, 40 k-points, further k-points of its own for the field's response): 10 s on one H100 GPU.", "Our DFT code, RPA@r²SCAN dielectric matrix at one q-point with its ground state (26 atoms, 3 k-points, 2,534 empty bands, 100 eV screening cutoff): 3.3 min on 16 vCPUs (AMD EPYC).", "Our DFT code, DD-RSH-CAM single point, 2 runs (26 atoms, 24 k-points): 3.5 to 5.7 min each on 32 vCPUs (AMD EPYC).", "Our DFT code, DD-RSH-CAM's screened stand-in single point with band energies (26 atoms, 24 k-points, bands at 2 k-points): 6.4 min on 32 vCPUs (AMD EPYC).", "Our DFT code, r²SCAN single point (26 atoms, 20 k-points): 24 s on 4 vCPUs (AMD EPYC).", "Our DFT code, HSE06 single point with band energies (26 atoms, 24 k-points, bands at 2 k-points): 5.2 min on 32 vCPUs (AMD EPYC).", "Our DFT code, HSE06 single point (26 atoms, 24 k-points): 4.2 min on 32 vCPUs (AMD EPYC).", "Our DFT code, r²SCAN single point with band energies (26 atoms, 32 k-points, bands at 4 k-points): 42 s on 4 vCPUs (AMD EPYC).", "Our DFT code, r²SCAN DFPT Γ-point phonons, permittivity and Born charges with their ground state (26 atoms, 40 k-points, further k-points of its own for the field's response): 15 s on one H100 GPU.", "pydefect, finite-size charge corrections, 14 runs: 2 to 3 s each on 4 vCPUs (Intel Xeon), summing to 29 s.", "Our DFT code, DD-RSH-CAM single point of the perfect supercell for the step to the valence-band top (78 atoms, 1 k-point): 5.9 min on 16 vCPUs (Intel Xeon).", "Our DFT code, DD-RSH-CAM single point with band edges for the step to the valence-band top (26 atoms, 42 k-points): 9.2 min on 16 vCPUs (Intel Xeon).", "Its runs, timed or not, include those on the perfect crystal, and the semilocal search for the defect's structures."]}}